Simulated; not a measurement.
{"formula": "Ba3SnP3", "space_group": "P2_1/c", "property": "Mössbauer parameters", "of": {"nucleus": "119Sn"}, "method": {"name": "r²SCAN+rVV10", "program": "dft", "known_error": "In our tests its isomer shifts missed 27 measured ones by 0.12 mm/s on average, and its splittings were typically a quarter off, and too large for tin(II)."}, "notes": ["The parameters are for atoms at rest. Velocities are for the γ ray of 23.87 keV. The splitting has the sign of eQVzz, for the excited level's tabulated quadrupole moment Q of −132 mb (Stone, IAEA, INDC(NDS)-0833, 2021).", "The isomer shift is against CaSnO₃ or SnO₂, from the density at the nucleus by a straight line that is fitted to the measured shifts of 27 sites. How well it ranks similar crystals hasn't been tested.", "Spin–orbit coupling is left out, which can move the gradients at and beside Sn. In our tests it moved some heavy elements' by next to nothing, and Bi's in Bi₂Se₃ by over half."], "caution": "The crystal's structure or ground state is in some doubt; see the notes after the results.", "values": {"sites": {"Sn": {"isomer_shift_mm_per_s": 1.68, "quadrupole_splitting_mm_per_s": 0.38, "Vzz_1e21_V_per_m2": -4.45, "asymmetry": 0.33, "Vzz_axis": "at 18° to its shortest bond (to P)"}}}, "structure": {"cell": {"a": 8.819, "b": 12.697, "c": 8.625, "beta": 114.23}, "sites": [["Ba", "4e", 0.0001, 0.1648, 0.0088], ["Ba", "4e", 0.2321, 0.5696, 0.2016], ["Ba", "4e", 0.4396, 0.2053, 0.821], ["Sn", "4e", 0.3354, 0.5062, 0.8616], ["P", "4e", 0.1664, 0.1322, 0.433], ["P", "4e", 0.2574, 0.6972, 0.8749], ["P", "4e", 0.3407, 0.0314, 0.0806]], "relaxed_in": "r²SCAN+rVV10", "starting_structure": "a calculated one from the Materials Project"}, "ground_state": {"method": "r²SCAN+rVV10", "program": "dft", "energy_above_hull_meV_per_atom": 0, "magnetic_order": "none"}, "notes_on_the_results": {"notes": ["By Löwdin's projections, Sn's valence shell holds 1.23 s and 2.39 p electrons, of which the p orbital along the axis of Vzz holds 0.82 electrons, and the two across it 0.79 each on average. These counts move charge from anions to cations, so they compare only between sites with like neighbours, and to about 0.03 electron. In our tests an imbalance of under 0.2 electron followed the gradient poorly. In a few test crystals an s electron was worth about +3.6 mm/s of shift, and a p electron −0.4.", "The remaining notes are on the crystal's structure and ground state.", "At its size, the gap in r²SCAN+rVV10 is typically 20 to 40% too narrow, by our tests, and can be under half the real one."]}, "run_times": {"this_property": ["r²SCAN+rVV10 single point with electric field gradients (28 atoms, 48 k-points): 21 s on 16 vCPUs (AMD EPYC).", "r²SCAN+rVV10 single point (28 atoms, 48 k-points): 29 s on 16 vCPUs (AMD EPYC).", "Together these used 13 vCPU-minutes."]}}